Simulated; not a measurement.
{"step": "Pt(CH2CHCH2)2* → Pt(CH2CHCH2)(CH2CHCH)* + H*", "covered_by": "I*, 9 in the cell, or 5.7 a nm²", "face": "PtSi(011)", "about": "Part of a network of reactions for the thermal atomic layer deposition of PtSi on itself. The slab was cut from the crystal at rev-vdW-DF2's lattice (a = 5.657, b = 3.626, c = 5.967 Å), and is 8.2 Å thick, with its lowest 50% of atoms held and Si outermost. In rev-vdW-DF2 it had the lowest surface energy of 37 endings of 9 low-index faces that aren't polar, each in its smallest cell, at chemical potentials midway between those of the film's equilibria with its two neighbouring solids. In rev-vdW-DF2's tests of this slab with Cl, CO and an adatom, a finer k-mesh than the energies' moved an energy of adsorption by up to 0.02 eV (1.4%), and more held layers by 0.11 eV (9.7%), where the percentages are of those energies' mean size.", "method": "Plane-wave PAW DFT in our DFT code. rev-vdW-DF2 made the structures and vibrations, from starts that learned potentials proposed, and r²SCAN+rVV10, optB88-vdW and RPBE are single points on those structures. optB88-vdW is close kin to rev-vdW-DF2, so their agreement shows little. RPBE has no dispersion, so it binds large fragments too weakly, to the slab and to each other. A star marks what is adsorbed. Energies are electronic, with no zero-point energy unless they say so. PET-MAD ran with D3 dispersion. The slab is Pt48Si48, with its lowest 48 atoms held, in a cell of 1.58 nm² by 25 Å, with a dipole correction. Its k-mesh is 2×2 shifted for structures and 2×2 shifted for energies, which are extrapolated from a Gaussian smearing of 0.2 eV. Each energy had a search for lower electronic states. rev-vdW-DF2's also tested for a magnet, and the other methods have spin only where it found one. In a bond or a structure the slab's atoms are marked (s) and the layer's (l), and z is from the slab's highest atom under the layer alone. Atoms count as bonded within 1.22 times the sum of their covalent radii plus 0.1 Å, and hollows of different stacking aren't told apart. Wavenumbers are with the slab held still, so by the reduced mass the stretch of a bond to one of its atoms is too low, by up to about half where that atom is much the lighter. The layer is held still too, so the stretch of a heavy atom's bond to one of its light atoms can be several times too low. The layer's copies are spectators, and whatever the equation names is added to them. Every structure has that same count, which stay whole on the slab but are arranged anew, and its energy is taken against the layer alone, as its own search arranged it, which needn't be the lowest way. What is added can squeeze the spectators into the rest of a small cell, which can cost more than on a wide face at this coverage. Only a metal atom that is added, bare or in a complex, may bond to spectators, and not if one of its ligands is their like. Any other bond to one counts as another species, and so as another step. Whether such a layer would form, or last at a process's temperature, isn't tested here. Each reactant and product is at its lowest found, in a cell of its own with the whole layer. But Pt(CH2CHCH2)2* was sought by landing the free molecule, so a lower form may lie behind a barrier. A path may pass through such a form, and the values still count from the given one.", "the_layer_alone_in_rev-vdW-DF2": {"copies_by_their_bonds": {"I to 1 Si": 8, "I to 2 Pt and 1 Si": 1}, "it_rebuilds_the_face": "It moves atoms of the slab by up to about 0.9 Å."}, "search": "The learned potential PET-MAD began 18 scans and 40 guesses with the bonds half made, tried tops in 64 further arrangements of the spectators, and refined the lowest. DFT tried 1 of its lowest paths, and a lower one may exist. Moves between sites, of the spectators too, are taken to be faster than the step.", "known_errors": ["Against 15 barriers of small molecules on Ru, Rh, Ir and NiAl, derived from measurements (three are those of functionals that match molecular beams, one of them RPBE), the mean absolute error was 0.41 eV (46% of the mean size) in rev-vdW-DF2, 0.50 (55%) in r²SCAN+rVV10, 0.35 (39%) in optB88-vdW and 0.16 (18%) in RPBE. On average rev-vdW-DF2 put the 7 from the gas 0.56 eV (77%) too low, the 5 splittings on the surface 0.29 eV (31%) too low and the 3 recombinations 0.28 eV (22%) too high. In rev-vdW-DF2, 29 differences between them of over 0.2 eV (0.87 on average) were 58% off, and 86% had the right sign. So rev-vdW-DF2 missed our pass mark (0.2 eV and 25%, with differences under 50% off and 85% right in sign). RPBE met it. Trends between faces are barely tested. No measured case had a halogen, a precursor or a large ligand, or was on Mo or a silicide.", "In all 26 whole reactions that were checked against tabulated enthalpies (of metal halides, carbonyls and RuO₄), all four methods put the way from the gaseous precursor to the film too far uphill, by a mean 1.6 to 1.9 eV a molecule (47% to 57% of the mean size). Their spread doesn't show this error, and how it's shared among the steps is unknown.", "That check is of clean faces. Among spectators only two values were checked, water's binding among O on Ru and CO's barrier to burning among O on Rh (with 0.44 of a layer, against the measured 0.5), and the mean absolute error was 0.18 eV (20% of the mean size) in rev-vdW-DF2, 0.33 (37%) in r²SCAN+rVV10, 0.18 (21%) in optB88-vdW and 0.27 (30%) in RPBE. These are too few for a pass.", "A lower arrangement may exist. A fragment that is no step's reactant has seldom had such a start.", "Of 161 random states and tops on covered faces, a search twice as long from another seed found one lower by over 0.1 eV for 29 (18%), by 1.12 eV at most, and only a higher one for 25. It found one for 1 of the 2 that had none.", "In 14 random cases with no spin in the narrower cells, VASP's r²SCAN+rVV10 gave the saddles' heights over their two ends within 0.008 eV of this program's on average (1.0% of their mean size), and 0.04 eV at worst."], "outcome": "On the lowest proposed path DFT couldn't converge this step's saddle, so the barrier is only an estimate, which may be too high or too low. The top is no stationary point: DFT relaxed it with its reacting coordinates held where PET-MAD's path was highest, and with springs on any other bond within the adsorbate that was about to part. ", "top_above_the_reactants_eV": {"clean": {"rev-vdW-DF2": 0.97, "r²SCAN+rVV10": 1.0, "optB88-vdW": 1.03, "RPBE": 0.95}}, "top_above_the_free_molecule_eV": {"clean": {"rev-vdW-DF2": -2.91, "r²SCAN+rVV10": -3.45, "optB88-vdW": -2.9, "RPBE": -1.46}}, "entrance": {"about": "A rough estimate of what it costs to get through the layer. PET-MAD pressed the molecule through the layer onto the slab and lifted it off in several ways, and DFT relaxed only the highest point of the lowest one or two, with the height of its centre held and springs that keep its bonds from stretching far, which can raise it. A point whose layer then moved by over 0.8 Å is passed over, so the easiest way in may be lower. It lay 2.9 Å from the slab. That is no saddle, it includes any rearranging of the layer, and the factor has no entropy. The layer moved by up to 0.5 Å in that relaxation, so a point further in may lie higher.", "above_the_free_molecule_eV": {"optB88-vdW": 0.88, "RPBE": 2.94, "signs": "agree"}, "°C": [200, 300, 400], "log10_Boltzmann_factor": {"rev-vdW-DF2": [-10.6, -8.7, -7.4], "r²SCAN+rVV10": [-10.5, -8.7, -7.4], "optB88-vdW": [-9.4, -7.7, -6.6], "RPBE": [-31.3, -25.8, -22.0], "range": [21.9, 18.1, 15.4], "range_without_RPBE": [1.2, 1.0, 0.8]}}, "in_rev-vdW-DF2": {"apart": {"Pt(CH2CHCH2)2*": "Pt to 2 Pt and 1 Si; C to 1 Si (×2); Pt to a spectator's I"}, "at_the_top": {"bonds_to_the_slab_Å": {"Pt1–Si(s)": [2.31], "Pt1–Pt(s)": [2.87, 2.95], "C7–Si(s)": [1.92], "C15–Si(s)": [1.93]}, "own_bonds_Å": {"Pt1–C2": 2.2, "Pt1–C5": 2.33, "C2–C5": 1.4, "C5–C7": 1.49, "Pt1–C10": 2.12, "Pt1–H12": 1.72, "C10–C13": 1.35, "C13–C15": 1.49}, "bader_charge_e": -1.42, "bader_charges_e": {"Pt1": -0.24, "C2": -0.08, "C5": -0.08, "C7": -0.63, "C10": -0.16, "C13": -0.01, "C15": -0.64}, "work_function_eV": {"the_layer_alone": 4.97, "with_it": 4.67}, "wavenumbers_cm-1": "864i 73 79 125 145 157 183 216 235 256 314 358 395 414 437 492 566 573 639 724 737 781 808 897 925 949 966 969 1023 1094 1109 1140 1176 1209 1239 1278 1362 1371 1391 1479 1522 1627 2873 2900 2963 2997 3021 3035 3040 3052 3112", "to_the_nearest_spectators_Å": ["Pt1–I(l) 3.08", "H9–I(l) 3.02", "H6–I(l) 3.05"], "structure_Å": "Pt1 0.00 0.00 1.12; C2 0.08 -1.19 2.96; H3 -0.87 -1.08 3.49; H4 0.97 -0.84 3.50; C5 0.22 -2.16 1.96; H6 1.25 -2.44 1.71; C7 -0.80 -3.15 1.52; H8 -0.39 -4.17 1.69; H9 -1.75 -3.06 2.05; C10 0.44 1.69 2.32; H11 -0.33 1.76 3.10; H12 -0.03 1.71 0.90; C13 1.52 2.48 2.45; H14 1.53 3.13 3.34; C15 2.70 2.64 1.56; H16 3.33 1.72 1.59; H17 3.35 3.46 1.93; Pt(s) -0.83 -0.84 -1.50; Pt(s) 0.64 1.64 -1.24; Si(s) 1.73 -0.56 -0.30; Si(s) -1.00 -3.06 -0.38; Si(s) 2.60 2.87 -0.35; I(l) -3.00 -0.68 1.31; I(l) -3.80 -5.13 1.26; I(l) 2.75 -5.10 1.80"}}, "notes": ["In RPBE the reactant lies above the free molecule at this structure, so barriers and rates from that state mean little there."], "doubts": ["Some of these results are doubtful; see the notes after them."], "notes_on_the_results": {"doubts": ["Pt(CH2CHCH2)2*, with the layer, moves an atom of the slab by about 0.76 Å, so it doesn't simply lie on the face as that was cut.", "In rev-vdW-DF2 2 of 6 starts of Pt(CH2CHCH2)2* didn't stay as they were. The lowest of those became Pt(CH2CHCH2)* + CH2CHCH2*, 0.05 eV below the given state, which may be short-lived."]}, "run_times": ["a search for a fragment's layers with the learned potential PET-MAD (116 atoms): 3,617 s on 16 vCPUs (AMD EPYC).", "anneals by molecular dynamics, and relaxations with a learned potential, and not DFT (105 atoms): 71 s on one shared H100.", "relaxations with a learned potential, and not DFT (105 atoms): 2 s on one shared H100.", "rev-vdW-DF2 relaxation of a slab in our DFT code, 5 runs (105 atoms): 130 to 467 s each on 16 vCPUs (AMD EPYC, Intel Xeon).", "rev-vdW-DF2 single point on a slab in our DFT code, with a search for lower electronic states, 3 runs (105 to 122 atoms): 77 to 684 s each on 16 vCPUs (Intel Xeon).", "a search for a fragment's poses with the learned potential PET-MAD (113 atoms): 1,345 s on 16 vCPUs (AMD EPYC).", "a search for a step's saddles with the learned potential PET-MAD, 2 runs (113 to 122 atoms): 1,086 to 1,270 s each on 16 vCPUs (Intel Xeon).", "a search for a fragment's poses among spectators with the learned potential PET-MAD (122 atoms): 2,388 s on 16 vCPUs (Intel Xeon).", "rev-vdW-DF2 search for a saddle and its ends in our DFT code, with the learned potential PET-MAD choosing the steps (122 atoms): 3,173 s on 16 vCPUs (Intel Xeon).", "r²SCAN+rVV10 single point on a slab in our DFT code, with a search for lower electronic states, 2 runs (105 to 122 atoms): 167 to 258 s each on 16 vCPUs (AMD EPYC).", "optB88-vdW single point on a slab in our DFT code, with a search for lower electronic states, 2 runs (105 to 122 atoms): 47 to 73 s each on 16 vCPUs (AMD EPYC).", "RPBE single point on a slab in our DFT code, with a search for lower electronic states, 2 runs (105 to 122 atoms): 55 to 74 s each on 16 vCPUs (AMD EPYC, Intel Xeon).", "rev-vdW-DF2 force constants of an adsorbate by finite differences in our DFT code, 3 runs (122 atoms): 884 to 3,484 s each on 16 vCPUs (AMD EPYC, Intel Xeon)."]}